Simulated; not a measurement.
{"formula": "CdZnTe2", "space_group": "Cm", "property": "Seebeck coefficient against doping and temperature", "of": {"carriers": "electrons"}, "method": {"name": "Boltzmann equation at a constant relaxation time, on HSE06's bands with spin–orbit coupling, as our own script fitted them to its levels and r²SCAN's", "program": "The DFT code and BoltzTraP2 26.3.1", "known_error": "In our only tests with gaps over 1 eV in r²SCAN, on three oxides and TiCoSb, whose gaps reach 2.2 eV, it fell short of all 14 measured coefficients, typically by a third."}, "notes": ["BoltzTraP2 interpolated the bands from 190 k-points that symmetry leaves distinct, and misses further points near the edges by about 1 meV.", "Each mass is that of one parabolic band with as many electrons and the same conductivity or Seebeck coefficient.", "The values without an axis are for grains of all orientations side by side. In so low a symmetry the axes are the conductivity's principal ones, which are found anew at each doping and temperature.", "While one sign of carrier conducts, the coefficient depends on how the relaxation time changes with energy, and not on its length. The second set of values has scattering in proportion to the density of states, which in doped crystals missed measurements by more, nearly always falling short, and sometimes had the wrong sign.", "Doping only moves the Fermi level in the static crystal's bands, which is crude at 10²¹ per cm³. Phonon drag and polarons are left out, and whether the crystal can be so doped or so heated isn't calculated.", "The remaining notes are on the crystal's structure and ground state.", "The gap in r²SCAN+rVV10 is typically 20 to 30% too narrow, by our tests.", "With spin–orbit coupling a gap in r²SCAN+rVV10 is usually too narrow, so it needn't be nearer the real one than the gap without."], "caution": "Some of these results are doubtful; see the notes after them.", "structure": {"cell": {"a": 16.469, "b": 4.433, "c": 7.714, "beta": 117.39}, "sites": [["Cd", "2a", 0, 0, 0], ["Cd", "2a", 0.2414, 0, 0.9093], ["Zn", "2a", 0.4921, 0, 0.4873], ["Zn", "2a", 0.7496, 0, 0.4172], ["Te", "2a", 0.0501, 0, 0.6985], ["Te", "2a", 0.3097, 0, 0.3185], ["Te", "2a", 0.5676, 0, 0.248], ["Te", "2a", 0.8088, 0, 0.7966]], "relaxed_in": "r²SCAN+rVV10", "starting_structure": "a calculated one from the Alexandria database"}, "values": {"net_doping_per_cm3": [1e+18, 1e+19, 1e+20, 1e+21], "seebeck_coefficient_microvolt_per_K": {"300 K": [-220, -74, null, null], "600 K": [-309, -135, -50, null], "900 K": [-366, -184, -80, null]}, "seebeck_coefficient_with_scattering_by_density_of_states_microvolt_per_K": {"300 K": [-171, -41, null, null], "600 K": [-253, -85, 14, null], "900 K": [-303, -122, 6, null]}, "seebeck_coefficient_by_axis_microvolt_per_K": {"best conducting": {"300 K": [-220, -74, null, null], "600 K": [-309, -135, -39, null], "900 K": [-365, -182, -65, null]}, "second": {"300 K": [-220, -74, null, null], "600 K": [-309, -135, -60, null], "900 K": [-369, -187, -96, null]}, "third": {"300 K": [-220, -74, null, null], "600 K": [-308, -134, -51, null], "900 K": [-366, -182, -78, null]}}, "conductivity_over_relaxation_time_1e18_per_ohm_m_s": {"300 K": [0.23, 2.1, null, null], "600 K": [0.21, 2.0, 13, null], "900 K": [0.2, 1.8, 13, null]}, "conductivity_over_relaxation_time_by_axis_1e18_per_ohm_m_s": {"best conducting": {"300 K": [0.26, 2.4, null, null], "600 K": [0.24, 2.2, 14, null], "900 K": [0.22, 2.1, 13, null]}, "second": {"300 K": [0.23, 2.0, null, null], "600 K": [0.21, 1.9, 13, null], "900 K": [0.19, 1.8, 13, null]}, "third": {"300 K": [0.21, 1.9, null, null], "600 K": [0.19, 1.8, 12, null], "900 K": [0.18, 1.7, 11, null]}}, "undoped_seebeck_coefficient_microvolt_per_K": {"900 K": -610}, "undoped_seebeck_coefficient_with_scattering_by_density_of_states_microvolt_per_K": {"900 K": -884}, "undoped_seebeck_coefficient_by_axis_microvolt_per_K": {"best conducting": {"900 K": -666}, "second": {"900 K": -564}, "third": {"900 K": -592}}, "undoped_conductivity_over_relaxation_time_1e18_per_ohm_m_s": {"900 K": 0.0002}, "undoped_conductivity_over_relaxation_time_by_axis_1e18_per_ohm_m_s": {"best conducting": {"900 K": 0.00021}, "second": {"900 K": 0.0002}, "third": {"900 K": 0.00018}}, "undoped_carriers_of_each_sign_per_cm3": {"900 K": 820000000000000.0}, "fermi_level_above_the_conduction_band_bottom_eV": {"300 K": [0.01, 0.13, null, null], "600 K": [-0.05, 0.11, 0.48, null], "900 K": [-0.13, 0.08, 0.45, null]}, "conductivity_mass_in_electron_masses": {"300 K": [0.12, 0.13, null, null], "600 K": [0.13, 0.14, 0.21, null], "900 K": [0.14, 0.15, 0.22, null]}, "seebeck_mass_in_electron_masses": {"300 K": [0.11, 0.12, null, null], "600 K": [0.12, 0.12, 0.18, null], "900 K": [0.12, 0.13, 0.2, null]}, "highest_power_factor_over_relaxation_time_1e10_W_per_m_K2_s": {"300 K": 1.3, "600 K": 3.6, "900 K": 8.7}, "doping_at_that_power_factor_per_cm3": {"300 K": 3e+18, "600 K": 1e+19, "900 K": 1e+20}, "seebeck_coefficient_at_that_power_factor_microvolt_per_K": {"300 K": -132, "600 K": -137, "900 K": -78}, "with_a_coefficient_of_at_least_100_microvolt_per_K": {"highest_power_factor_over_relaxation_time_1e10_W_per_m_K2_s": {"900 K": 6.8}, "doping_at_that_power_factor_per_cm3": {"900 K": 4e+19}, "seebeck_coefficient_at_that_power_factor_microvolt_per_K": {"900 K": -101}}, "gap_of_these_bands_eV": 1.57}, "ground_state": {"method": "r²SCAN+rVV10", "program": "dft", "energy_above_hull_meV_per_atom": 19, "magnetic_order": "none"}, "notes_on_the_results": {"notes": ["The bands are r²SCAN's, corrected by a fit to HSE06's own levels at 37 k-points. Near the edges the fit misses a point that is left out of it by about 1 meV, on average.", "The bands have a gap of 1.57 eV, against a gap of 1.20 eV in r²SCAN with spin–orbit coupling.", "Within 0.3 eV of their bottom, the conduction bands have minima at Γ (one valley).", "The undoped values hang on the gap, and the coefficient above all on the assumption that electrons and holes have the same relaxation time. At 900 K they hold only for a perfect crystal, since a real one's defects can outnumber so few carriers. At 900 K the coefficient can be tens of μV/K off, since the sums count no state over 18 kT from the Fermi level. At 300 and 600 K the gap is too wide for the sums to give them.", "A null Seebeck coefficient at one doping is where the Fermi level would lie over 0.5 eV beyond the gap, which wasn't calculated.", "The highest power factor is sought among the dopings of 10¹⁷ to 10²¹ per cm³ that give the coefficient the carriers' own sign, and leave the Fermi level within 0.5 eV of the gap. At 900 K it is still rising at one of those limits. At 900 K its coefficient is under 100 μV/K in size, so the carriers' own conduction of heat would leave a poor thermoelectric.", "The remaining notes are on the crystal's structure and ground state.", "Another structure of this formula, one from the Materials Project in space group I-42d, lies 15 meV per atom below the crystal."]}, "run_times": {"this_property": ["r²SCAN single point, 2 runs (8 atoms): 11 s (45 k-points) and 26 s (160 k-points) on 4 vCPUs (AMD EPYC).", "r²SCAN single point with band energies, 2 runs (8 atoms, 45 k-points): 12 s (bands at 5 k-points) and 32 s (bands at 92 k-points) on 4 vCPUs (AMD EPYC).", "r²SCAN+SOC single point with band energies, 5 runs (8 atoms, 45 k-points): from 12 s (bands at 7 k-points) to 34 s (bands at 74 k-points) on 16 vCPUs (AMD EPYC), summing to 2.0 min.", "Gaussian-process model of a hybrid's correction to the bands, 3 runs: 1 to 2 s each on 4 vCPUs (AMD EPYC), summing to 4 s.", "HSE06+SOC single point with band energies, 2 runs (8 atoms, 16 k-points, light settings): 2.1 min (bands at 12 k-points) and 2.7 min (bands at 18 k-points) on 16 vCPUs (AMD EPYC).", "BoltzTraP2, band interpolation and Boltzmann transport (8 atoms, 16 bands, 190 irreducible k-points): 17 s on 4 vCPUs (AMD EPYC).", "BoltzTraP2, band interpolation and search for valleys (8 atoms, 16 bands, 190 irreducible k-points): 8 s on 4 vCPUs (AMD EPYC).", "Together these used 2.0 vCPU-hours."]}}